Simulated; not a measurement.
{"formula": "SrAuZn2In", "space_group": "Imm2", "property": "plasma frequency and Fermi velocity", "method": {"name": "r²SCAN", "program": "The DFT code and BoltzTraP2 26.3.1", "known_error": "In our tests on 28 metals, its plasma frequencies missed the measured ones by 13% in the median and were mostly too high, most of all in the magnets Fe and FeSn, at 1.7 and 2.6 times the measured."}, "notes": ["BoltzTraP2 interpolated the bands from 787 irreducible k-points. The sums over the Fermi surface are at 300 K, without spin–orbit coupling. The plasma frequency is Drude's, unscreened. All electrons are taken to have one mean free path λ, which isn't calculated. Correlations that make electrons heavier are left out."], "structure": {"cell": {"a": 4.403, "b": 4.393, "c": 11.567}, "sites": [["Sr", "2a", 0, 0, 0], ["Au", "2a", 0, 0, 0.3937], ["Zn", "2a", 0, 0, 0.6157], ["Zn", "2b", 0, 0.5, 0.2494], ["In", "2b", 0, 0.5, 0.7488]], "relaxed_in": "r²SCAN", "starting_structure": "a calculated one from the Alexandria database"}, "values": {"plasma_frequency_eV": 5.82, "rms_fermi_velocity_1e5_m_per_s": 7.75, "resistivity_times_mean_free_path_1e-16_ohm_m2": 12.0, "lowest_plasma_frequency_eV": 5.29, "highest_plasma_frequency_eV": 6.11, "resistivity_times_mean_free_path_along_best_axis_1e-16_ohm_m2": 10.3, "resistivity_times_mean_free_path_along_worst_axis_1e-16_ohm_m2": 16.6}, "ground_state": {"method": "r²SCAN", "program": "dft", "energy_above_hull_meV_per_atom": 46, "magnetic_order": "none"}, "notes_on_the_results": {"notes": ["The plasma frequency is 6.11 eV along b, 6.03 along a and 5.29 along c, with a root mean square of 5.82. On their own k-mesh, these sums have 0.48 states per eV and atom at the Fermi level.", "The resistivity times λ is 10.3 × 10⁻¹⁶ Ω m² along b, 10.7 along a and 16.6 along c, with a harmonic mean of 12.0."]}, "run_times": {"this_property": ["r²SCAN single point with band energies, 4 runs (5 atoms, 392 k-points): from 22 s (bands at 143 k-points) to 48 s (bands at 320 k-points) on 4 vCPUs (AMD EPYC), summing to 2.5 min.", "r²SCAN single point with band energies (5 atoms, 392 k-points, bands at 787 k-points): 17 s on 16 vCPUs (AMD EPYC).", "BoltzTraP2, band interpolation and Boltzmann transport, 3 runs (5 atoms, 5 bands): from 10 s (322 irreducible k-points) to 19 s (787 irreducible k-points) on 4 vCPUs (Intel Xeon), summing to 43 s.", "Together these used 17 vCPU-minutes."]}}